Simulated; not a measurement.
{"formula": "K3Sm2TbSe6", "space_group": "C2/m", "property": "relaxed structure and formation energy", "method": {"name": "r²SCAN+rVV10", "program": "our DFT code"}, "notes": ["A learned potential took the relaxation's first steps, and DFT finished it. No distortion of lower symmetry was looked for, except any that an order of spins or orbitals brings, so the crystal may be unstable against one.", "The hull is built from a list of measured and predicted phases of these elements, in the same method. Most of those were relaxed by a learned potential and then loosely by DFT, which in a few left the potential's cell as it was.", "A label such as K1 counts that element's sites, in the structure's order.", "The formation energy is relative to bcc K, rhombohedral Sm, hcp Tb (taken without spin, though weak 5d moments would lower that metal by about 20 meV per atom in r²SCAN with 4f frozen) and trigonal Se.", "Our list of phases has no other structure of this formula, so none was compared.", "Sm and Tb are calculated as trivalent, with their 4f electrons held in the core, so those moments and levels are left out. Their PAW files are pslibrary's, regenerated with an added f projector that was set by agreement with VASP.", "Holding 4f in the core leaves false steps in formation energy from one lanthanide to the next. The energy above the hull mostly cancels these steps. A frozen 4f shell overstates the lanthanides' contraction. In our r²SCAN tests against measured cells, insulators' volumes were typically 2% too large with Pr or Nd and 1 to 2% too small with Dy to Tm, against 0.5% too large with Y, La or Lu. Sm's empty 4f level may really lie below the conduction band, and narrow the gap.", "The gap in r²SCAN+rVV10 is usually too narrow, unless a real 4f level lies inside it."], "values": {"formation_energy_eV_per_atom": -2.052, "energy_above_hull_meV_per_atom": 1, "band_gap_eV": 2.18, "gap_is_direct": false, "least_direct_gap_eV": 2.63, "density_g_per_cm3": 4.96, "volume_Å3_per_atom": 29.31, "magnetic_order_without_4f_moments": "none", "dimensions_of_bonding": 3, "is_polar": false, "nearest_neighbours_Å": {"Tb–Se": 2.89, "Sm–Se": 2.93, "K–Se": 3.27}, "neighbours": {"K1": "6 Se (4 at 3.27 and 2 at 3.30 Å) [KSe₆ octahedron, angles 80 to 100°]", "K2": "6 Se (4 at 3.27 and 2 at 3.29 Å) [KSe₆ octahedron, angles 79 to 100°]", "Sm": "6 Se at 2.93 Å [SmSe₆ octahedron, angles 86 to 93°]", "Tb": "6 Se at 2.89 Å [TbSe₆ octahedron]", "Se1": "1 Tb at 2.89 Å, 2 Sm at 2.93 Å and 3 K (2 at 3.27 and 1 at 3.30 Å)", "Se2": "1 Tb at 2.89 Å, 2 Sm at 2.93 Å and 3 K (2 at 3.27 and 1 at 3.29 Å)"}, "lowest_mixture_of_other_formulas": [{"formula": "KSmSe2", "space_group": "R-3m", "share_of_atoms": 0.667, "formation_energy_eV_per_atom": -2.05, "structure_is_from": "the Materials Project"}, {"formula": "KTbSe2", "space_group": "R-3m", "share_of_atoms": 0.333, "formation_energy_eV_per_atom": -2.06, "structure_is_by_analogy": true}], "energy_above_that_mixture_meV_per_atom": 1}, "structure": {"cell": {"a": 7.329, "b": 12.693, "c": 7.946, "beta": 107.92}, "sites": [["K", "2a", 0, 0, 0], ["K", "4g", 0, 0.3325, 0], ["Sm", "4h", 0, 0.1666, 0.5], ["Tb", "2d", 0, 0.5, 0.5], ["Se", "4i", 0.2409, 0, 0.7108], ["Se", "8j", 0.2349, 0.3353, 0.7106]], "relaxed_in": "r²SCAN+rVV10", "before_relaxation": {"source": "a calculated one from the Alexandria database", "space_group": "C2/m", "cell": {"a": 7.406, "b": 12.829, "c": 8.083, "beta": 107.78}, "sites": [["K", "2a", 0, 0, 0], ["K", "4g", 0, 0.3327, 0], ["Sm", "4h", 0, 0.1666, 0.5], ["Tb", "2d", 0, 0.5, 0.5], ["Se", "4i", 0.2399, 0, 0.7079], ["Se", "8j", 0.2339, 0.3353, 0.7077]]}}, "notes_on_the_results": {"notes": ["Through its 6 Se, Sm shares edges with 3 Sm and 3 Tb. Through its 6 Se, Tb shares edges with 6 Sm. That count leaves out K.", "No moments survive from a start with parallel spins.", "The band gap is indirect, from Γ to the zone-boundary point k = (0, 1, 0). The least direct gap lies at a point near k = (0, 0.85, 0). Here k is in the reciprocal axes of the conventional cell."], "on_the_method": {"known_error": "On compounds with a large volume per atom in our tests, it missed measured formation enthalpies by 0.06 eV per atom and volumes by 1.7% on average. Its competing phases and elements may have used any of our builds. Put on one zero, their energies agreed within 0.13 meV per atom in nine of ten, but about one magnetic run in fifty ended in another state."}}, "run_times": {"relaxation_and_ground_state": ["The learned potential PET-OMat, first guess at the structure, which DFT may not use (12 atoms): 12 s on 4 vCPUs (AMD EPYC).", "Our DFT code, r²SCAN+rVV10 single point (12 atoms, 3×3×3 k-mesh, spin-polarised): 24 s on 4 vCPUs (Intel Xeon).", "Our DFT code, r²SCAN+rVV10 single point (12 atoms, 5×5×5 k-mesh): 30 s on 16 vCPUs (Intel Xeon).", "Our DFT code, r²SCAN+rVV10 relaxation (12 atoms, 3×3×3 k-mesh, 5 steps): 7 s on 16 vCPUs (Intel Xeon).", "Our DFT code, r²SCAN+rVV10 single point with band energies, 3 runs (12 atoms, 24 k-points): from 11 s (bands at 69 k-points) to 11 s (bands at 53 k-points) on 16 vCPUs (Intel Xeon), summing to 33 s.", "Together these used 21 vCPU-minutes."]}}